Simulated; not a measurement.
{"formula": "Bi3Te", "space_group": "Pmm2", "property": "orbital make-up of the electronic states", "method": {"name": "r²SCAN+rVV10, with Löwdin's projections of the states", "program": "our DFT code", "known_error": "In our tests on 61 crystals, our DFT code and VASP agreed within 0.05 eV on a centre and 1 point on a share nine times in ten, but another choice of orbitals often changes a share by 10 to 60% of itself, and typically moves a centre by 0.1 eV, or by 0.3 for an early metal's d and 0.7 for a metal's p."}, "notes": ["Our DFT code projects the states on free atoms' orbitals, made orthogonal by Löwdin's method, and our own script averages over energy, so counts and shares are approximate.", "A shell's centre is the mean energy of the middle 80% of its filled states, over all its element's atoms, and its marks are the means around their 10% and 90% points. Its count includes its share of the bonds, so a formally empty shell has one too.", "Energies are from the Fermi level, and states are counted down to −17 eV. A shell may have gaps between its marks, so its centre is a mean and needn't be a level. Weight in a distant band can pull a mark far out, and the centre too.", "Densities of states are of both spins, and are converged to about 5%, except beside narrow peaks and in dips. Those at the Fermi level are averaged over about 0.1 eV, so beside a steep edge they take in its tail.", "The rest of the states lies in shells that aren't named, such as most elements' outer s, or in no orbital, as between the atoms.", "These states are calculated without spin–orbit coupling, which would split Bi 6p and Te 5p."], "caution": "The crystal's structure or ground state is in some doubt; see the notes after the results.", "structure": {"cell": {"a": 4.472, "b": 6.456, "c": 4.671}, "sites": [["Bi", "1a", 0, 0, 0], ["Bi", "1b", 0, 0.5, 0.0265], ["Bi", "1c", 0.5, 0, 0.5391], ["Te", "1d", 0.5, 0.5, 0.5271]], "relaxed_in": "r²SCAN+rVV10", "starting_structure": "a calculated one from the Alexandria database"}, "values": {"filled_shells": {"Bi 6s": {"electrons_per_atom": 1.9, "centre_eV": -11.05, "lower_mark_eV": -12.9, "upper_mark_eV": -6.4}, "Bi 6p": {"electrons_per_atom": 3.0, "centre_eV": -2.94, "lower_mark_eV": null, "upper_mark_eV": -0.7}, "Te 5s": {"electrons_per_atom": 1.9, "centre_eV": -11.64, "lower_mark_eV": -13.2, "upper_mark_eV": -7.6}, "Te 5p": {"electrons_per_atom": 4.2, "centre_eV": -3.31, "lower_mark_eV": -6.1, "upper_mark_eV": -1.6}}, "states_at_the_fermi_level_per_eV_per_atom": 0.73, "mean_states_per_eV_per_atom_in_ranges_from_the_fermi_level": {"−1.5 to 0 eV": 0.45, "−0.3 to 0 eV": 0.63, "0 to 0.3 eV": 0.64, "0 to 1.5 eV": 0.55}, "shares_at_the_fermi_level_percent": {"Bi 6p": 80, "Te 5p": 10, "Bi 6s": 5, "Te 5s": 3, "the rest": 2}, "states_at_the_fermi_level_per_eV_per_atom_of_its_element": {"Bi 6s": 0.046, "Bi 6p": 0.78, "Te 5s": 0.085, "Te 5p": 0.28}}, "ground_state": {"method": "r²SCAN+rVV10", "program": "our DFT code", "energy_above_hull_meV_per_atom": 93, "magnetic_order": "none"}, "notes_on_the_results": {"notes": ["Part of Bi 6p lies far down, among the s bands, which pull its lower mark down to −7.7 eV, so that isn't given as a value.", "Within 1.5 eV of the Fermi level the density of states, per eV and atom and averaged over about 0.1 eV, is highest (0.73) at the Fermi level. Within 1.5 eV of the Fermi level it is lowest (0.11) at −0.60 eV.", "The remaining notes are on the crystal's structure and ground state.", "Spin–orbit coupling takes the ground state's density of states at the Fermi level from 0.73 to 0.57 per eV per atom. So large a change may come from a sharp peak, and is then unreliable."]}, "run_times": {"this_property": ["Our DFT code, r²SCAN+rVV10 single point with density of states (4 atoms, 384 k-points, 2,100-point k-mesh for the density of states): 22 s on 16 vCPUs (AMD EPYC)."]}}